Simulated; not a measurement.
{"material": "amorphous B₀.₉Sc₀.₁O₁.₂₉N₀.₁₄ on 4H-SiC", "family": "amorphous insulators on GaN and silicon carbide", "design": {"channel": "4H-SiC", "host": "B", "guest": "Sc", "share": 0.1, "nitrogen": 0.1}, "what": "one cell of amorphous B₀.₉Sc₀.₁O₁.₂₉N₀.₁₄", "formula": "Sc5B49N8O69", "method": "Quenched from the melt with the learned potential PET-MAD, which also gave the vibrations, and relaxed with its cell in r²SCAN (our DFT code). The gap with vibrations is from one snapshot, so its difference from the gap at rest is noisy. A gap is at Γ. It passes over one filled level for every 20 anions, and up to as many empty ones that are spread over fewer than ten atoms. The optical permittivity is from r²SCAN in VASP.", "check_against_measurements": {"summary": "Barriers for holes were compared with 18 photoemission values from three groups, mostly of simple oxides on GaN. A change of insulator within one group's values was 0.63 eV off, against 1.03 eV for predicting no change, but among the metal oxides alone it was hardly better than predicting no change. Barriers for electrons failed the same check (1.6 eV off, no better than no change), and oxynitrides, the interface's own dipole and the other properties are unchecked.", "properties": {"barrier for holes": {"bar": "missed, with an error in a change of 0.63 eV, where 0.5 was allowed and predicting no change gives 1.03", "least_change_taken_as_resolved": "0.65 eV"}}, "failed": {"barrier for electrons": "an error in a change of 1.63 eV, against a bar of 0.50 and 1.60 for predicting no change"}}, "known_limit": "Against 12 measured cases on GaN and SiC, ten of this method's conduction edges were within about 0.8 eV, as often high as low. MgO's was about 3 eV too low, and that of an oxide of Al and Ti 1.5 eV too high. So a change in the barrier for electrons between insulators was no better than predicting none.", "caveats": ["By our own rule, a cell is partly crystallised if its cations' strongest Bragg peak is over half a perfect crystal's. Glassy ones have 0.15 to 0.4 of it, and some lie between.", "The hybrid's gaps of these glasses can miss those of real films by about 2 eV either way. Silica's is 9.9 eV against a measured 8.9 (Afanas'ev and Stesmans, 2000), and MgO's barriers on GaN are 2.3 eV for holes and 0.1 for electrons, against a measured 1.2 and 2.8 (Supardan and colleagues, 2019)."], "quench_ps": 14.1, "partly_crystallised": false, "density_g_cm3": 1.906, "optical_permittivity_zz": 2.3, "gap_ev": {"r2scan": 5.407, "hse06": 6.664, "dielectric_dependent_pbe0": 9.241, "dielectric_dependent_pbe0_with_vibrations": 8.814}, "cations": {"B": {"anions_around": 2.959, "median_bond_angstrom": 1.37}, "Sc": {"anions_around": 5.6, "median_bond_angstrom": 2.138}}, "largest_force_left_ev_angstrom": 0.041, "structure_from_learned_potential": {"lattice_angstrom": [[12.015, 0.0, 0.0], [0.0, 12.015, 0.0], [0.0, 0.0, 12.015]], "sites_fractional": [["O", 0.7187, 0.6434, 0.4927], ["B", 0.8773, 0.7689, 0.8917], ["B", 0.2589, 0.5529, 0.4795], ["O", 0.2818, 0.5843, 0.1385], ["O", 0.8031, 0.2813, 0.5781], ["O", 0.74, 0.3656, 0.1128], ["O", 0.8819, 0.0542, 0.9302], ["O", 0.3053, 0.5217, 0.87], ["B", 0.8235, 0.9058, 0.4497], ["O", 0.772, 0.4537, 0.4841], ["B", 0.7876, 0.5569, 0.5223], ["O", 0.7913, 0.8887, 0.3463], ["N", 0.4092, 0.5184, 0.6916], ["B", 0.2956, 0.9645, 0.9221], ["O", 0.3531, 0.0104, 0.848], ["O", 0.3315, 0.1685, 0.081], ["O", 0.1526, 0.8053, 0.143], ["Sc", 0.2312, 0.9299, 0.3497], ["B", 0.1948, 0.9222, 0.1078], ["O", 0.02, 0.6963, 0.6569], ["O", 0.6012, 0.8344, 0.9064], ["O", 0.7759, 0.4995, 0.2491], ["B", 0.5959, 0.0262, 0.0409], ["O", 0.2194, 0.2993, 0.9747], ["O", 0.9506, 0.92, 0.4586], ["B", 0.5722, 0.6879, 0.1586], ["O", 0.2692, 0.9694, 0.1851], ["O", 0.8175, 0.6905, 0.2137], ["B", 0.9525, 0.9752, 0.8922], ["B", 0.2253, 0.0435, 0.5678], ["B", 0.8007, 0.0398, 0.0122], ["B", 0.3416, 0.5696, 0.7767], ["O", 0.9485, 0.816, 0.158], ["O", 0.3628, 0.3675, 0.0786], ["B", 0.034, 0.5501, 0.1131], ["O", 0.3097, 0.7779, 0.3085], ["B", 0.6346, 0.8808, 0.4905], ["B", 0.6637, 0.76, 0.965], ["N", 0.0131, 0.6246, 0.1908], ["B", 0.6676, 0.3554, 0.0251], ["O", 0.4709, 0.5277, 0.0911], ["O", 0.0996, 0.807, 0.3722], ["B", 0.3036, 0.267, 0.0392], ["B", 0.1981, 0.9165, 0.6547], ["B", 0.816, 0.3486, 0.4875], ["O", 0.9511, 0.7251, 0.4755], ["O", 0.93, 0.8645, 0.9104], ["B", 0.4135, 0.7786, 0.2635], ["O", 0.4771, 0.1671, 0.8646], ["B", 0.7544, 0.9294, 0.658], ["O", 0.633, 0.6325, 0.2375], ["O", 0.4596, 0.3576, 0.5836], ["O", 0.8276, 0.0218, 0.1175], ["B", 0.7196, 0.4083, 0.2161], ["O", 0.5451, 0.6027, 0.5728], ["B", 0.0492, 0.8593, 0.1334], ["B", 0.1124, 0.4334, 0.5472], ["B", 0.7445, 0.6081, 0.2342], ["B", 0.8671, 0.1069, 0.7143], ["B", 0.4687, 0.2272, 0.7723], ["O", 0.103, 0.0307, 0.3896], ["B", 0.9471, 0.6686, 0.5749], ["O", 0.1253, 0.6745, 0.816], ["O", 0.7937, 0.188, 0.7445], ["O", 0.8478, 0.2982, 0.3913], ["O", 0.2442, 0.9098, 0.9948], ["O", 0.0223, 0.3876, 0.5404], ["O", 0.4883, 0.8605, 0.2967], ["O", 0.7784, 0.5177, 0.8914], ["B", 0.059, 0.0578, 0.7327], ["B", 0.2128, 0.7273, 0.7635], ["O", 0.0456, 0.9979, 0.8292], ["N", 0.1523, 0.0284, 0.6626], ["O", 0.3615, 0.5972, 0.5041], ["O", 0.4717, 0.1797, 0.6673], ["B", 0.465, 0.4162, 0.0703], ["O", 0.6867, 0.8739, 0.7305], ["O", 0.453, 0.3407, 0.7816], ["O", 0.1952, 0.8343, 0.7275], ["O", 0.7529, 0.1447, 0.3197], ["N", 0.3903, 0.0234, 0.3718], ["N", 0.771, 0.7225, 0.9263], ["O", 0.7822, 0.3877, 0.7437], ["O", 0.621, 0.723, 0.0635], ["O", 0.0673, 0.4836, 0.0397], ["B", 0.4415, 0.4046, 0.6885], ["O", 0.8359, 0.9988, 0.6961], ["B", 0.0089, 0.8135, 0.434], ["O", 0.2094, 0.4819, 0.5604], ["B", 0.0211, 0.6744, 0.7701], ["B", 0.5717, 0.2766, 0.2632], ["O", 0.3133, 0.6806, 0.7509], ["O", 0.6895, 0.0443, 0.9779], ["O", 0.9783, 0.1316, 0.7009], ["B", 0.6144, 0.6753, 0.5216], ["O", 0.2822, 0.1251, 0.5177], ["O", 0.5791, 0.9642, 0.4348], ["O", 0.5465, 0.991, 0.8005], ["O", 0.5556, 0.3548, 0.0434], ["O", 0.5803, 0.7825, 0.5033], ["Sc", 0.1807, 0.6732, 0.261], ["B", 0.4357, 0.5767, 0.5876], ["B", 0.9972, 0.0303, 0.4163], ["O", 0.7077, 0.3389, 0.9204], ["B", 0.8405, 0.1843, 0.3755], ["O", 0.4571, 0.1933, 0.472], ["B", 0.4757, 0.0498, 0.8746], ["B", 0.4631, 0.2442, 0.5744], ["B", 0.3797, 0.1123, 0.4524], ["O", 0.2049, 0.5725, 0.3857], ["O", 0.4913, 0.0228, 0.9943], ["N", 0.7462, 0.9062, 0.5397], ["B", 0.7592, 0.4127, 0.8515], ["B", 0.7933, 0.2878, 0.6901], ["O", 0.0793, 0.9635, 0.1013], ["N", 0.9227, 0.6688, 0.8368], ["B", 0.8198, 0.6207, 0.8794], ["N", 0.4517, 0.6993, 0.1824], ["B", 0.3935, 0.6031, 0.1387], ["Sc", 0.4134, 0.0666, 0.1697], ["Sc", 0.7325, 0.0035, 0.2452], ["O", 0.2526, 0.927, 0.5497], ["B", 0.6128, 0.9023, 0.8141], ["B", 0.9262, 0.7079, 0.188], ["O", 0.9225, 0.1133, 0.4169], ["O", 0.8764, 0.5828, 0.5891], ["Sc", 0.2328, 0.4622, 0.9988], ["B", 0.483, 0.9483, 0.3717], ["O", 0.6356, 0.3612, 0.283], ["O", 0.5899, 0.0162, 0.1541], ["O", 0.5013, 0.2053, 0.2413]]}, "structure_after_r2scan": {"lattice_angstrom": [[12.092, -0.12, 0.489], [-0.12, 11.976, -0.367], [0.489, -0.367, 11.887]], "sites_fractional": [["O", 0.7, 0.6362, 0.4779], ["B", 0.8737, 0.7694, 0.8796], ["B", 0.2488, 0.5444, 0.4906], ["O", 0.2761, 0.5707, 0.149], ["O", 0.7822, 0.2762, 0.5543], ["O", 0.7337, 0.3625, 0.0735], ["O", 0.8744, 0.0467, 0.9356], ["O", 0.2791, 0.5254, 0.8813], ["B", 0.8298, 0.9162, 0.4401], ["O", 0.7538, 0.4447, 0.4609], ["B", 0.7691, 0.5514, 0.4989], ["O", 0.8024, 0.8813, 0.3394], ["N", 0.3949, 0.5196, 0.6991], ["B", 0.3191, 0.9541, 0.9372], ["O", 0.3766, 0.0041, 0.8629], ["O", 0.3058, 0.1548, 0.0928], ["O", 0.1649, 0.7947, 0.1567], ["Sc", 0.2451, 0.9243, 0.369], ["B", 0.2117, 0.9101, 0.1238], ["O", 0.0143, 0.6678, 0.6321], ["O", 0.6195, 0.8759, 0.9188], ["O", 0.7803, 0.4901, 0.2195], ["B", 0.5954, 0.0574, 0.0628], ["O", 0.2114, 0.2802, 0.9778], ["O", 0.9532, 0.932, 0.4495], ["B", 0.5687, 0.6783, 0.1367], ["O", 0.2828, 0.9587, 0.2016], ["O", 0.8185, 0.6836, 0.1897], ["B", 0.9539, 0.9735, 0.8947], ["B", 0.2494, 0.0467, 0.5853], ["B", 0.7867, 0.0267, 0.0138], ["B", 0.3232, 0.5725, 0.789], ["O", 0.9618, 0.8099, 0.1689], ["O", 0.3485, 0.3518, 0.0815], ["B", 0.0276, 0.5327, 0.1484], ["O", 0.3141, 0.769, 0.32], ["B", 0.6437, 0.8912, 0.4893], ["B", 0.663, 0.7867, 0.9663], ["N", 0.0095, 0.622, 0.2181], ["B", 0.6497, 0.3496, 0.003], ["O", 0.4571, 0.5134, 0.0665], ["O", 0.1069, 0.8064, 0.3905], ["B", 0.2871, 0.249, 0.0446], ["B", 0.2077, 0.9171, 0.6629], ["B", 0.8001, 0.3411, 0.4633], ["O", 0.9344, 0.7429, 0.48], ["O", 0.9403, 0.8596, 0.8887], ["B", 0.4178, 0.7639, 0.2674], ["O", 0.4621, 0.1859, 0.8797], ["B", 0.7691, 0.9566, 0.6514], ["O", 0.639, 0.6067, 0.1795], ["O", 0.4678, 0.3567, 0.5914], ["O", 0.7879, 0.9492, 0.0895], ["B", 0.7214, 0.3991, 0.1839], ["O", 0.5263, 0.6223, 0.5811], ["B", 0.0653, 0.8505, 0.1485], ["B", 0.1005, 0.4229, 0.5692], ["B", 0.7482, 0.5952, 0.1961], ["B", 0.8958, 0.1291, 0.7073], ["B", 0.4639, 0.2396, 0.7847], ["O", 0.1222, 0.0333, 0.408], ["B", 0.9347, 0.662, 0.5569], ["O", 0.1065, 0.6646, 0.7944], ["O", 0.8286, 0.2187, 0.729], ["O", 0.8521, 0.2914, 0.3686], ["O", 0.2686, 0.894, 0.0078], ["O", 0.0082, 0.3799, 0.5773], ["O", 0.4983, 0.8429, 0.2968], ["O", 0.7409, 0.5313, 0.8756], ["B", 0.078, 0.0676, 0.7528], ["B", 0.1994, 0.7242, 0.7606], ["O", 0.0537, 0.0104, 0.847], ["N", 0.1767, 0.0335, 0.6844], ["O", 0.3511, 0.5892, 0.513], ["O", 0.4912, 0.1872, 0.6796], ["B", 0.4504, 0.3995, 0.0629], ["O", 0.709, 0.9047, 0.736], ["O", 0.4337, 0.3503, 0.7921], ["O", 0.1869, 0.8287, 0.7218], ["O", 0.7975, 0.1174, 0.2886], ["N", 0.408, 0.0176, 0.3773], ["N", 0.7638, 0.7357, 0.9224], ["O", 0.7608, 0.4009, 0.7168], ["O", 0.5958, 0.7491, 0.0547], ["O", 0.0613, 0.4555, 0.0787], ["B", 0.4326, 0.4085, 0.6965], ["O", 0.8574, 0.0243, 0.6761], ["B", 0.0065, 0.8222, 0.4398], ["O", 0.2001, 0.4679, 0.5676], ["B", 0.0072, 0.6597, 0.7472], ["B", 0.5552, 0.2872, 0.253], ["O", 0.3016, 0.6848, 0.7677], ["O", 0.6926, 0.0903, 0.0065], ["O", 0.007, 0.1425, 0.7174], ["B", 0.6045, 0.6843, 0.5242], ["O", 0.3083, 0.1277, 0.535], ["O", 0.5968, 0.9609, 0.417], ["O", 0.5718, 0.0269, 0.8162], ["O", 0.5436, 0.3366, 0.0505], ["O", 0.587, 0.7962, 0.5158], ["Sc", 0.1803, 0.6666, 0.2783], ["B", 0.4219, 0.5791, 0.5958], ["B", 0.0136, 0.0389, 0.4166], ["O", 0.6715, 0.349, 0.8898], ["B", 0.8653, 0.1758, 0.3536], ["O", 0.4893, 0.1832, 0.4818], ["B", 0.485, 0.0723, 0.8909], ["B", 0.4839, 0.2439, 0.5845], ["B", 0.4059, 0.1082, 0.4624], ["O", 0.1956, 0.5689, 0.4025], ["O", 0.4962, 0.0559, 0.0129], ["N", 0.7496, 0.929, 0.5344], ["B", 0.7288, 0.4261, 0.8269], ["B", 0.7919, 0.2988, 0.6665], ["O", 0.0997, 0.9542, 0.1199], ["N", 0.9063, 0.6627, 0.8182], ["B", 0.7983, 0.6285, 0.8666], ["N", 0.4519, 0.6779, 0.1843], ["B", 0.3877, 0.5879, 0.1356], ["Sc", 0.4046, 0.0785, 0.1819], ["Sc", 0.7249, 0.9796, 0.2441], ["O", 0.269, 0.9279, 0.5556], ["B", 0.6341, 0.9366, 0.8243], ["B", 0.93, 0.7034, 0.1938], ["O", 0.949, 0.1266, 0.4058], ["O", 0.8594, 0.5782, 0.5583], ["Sc", 0.2233, 0.445, 0.0097], ["B", 0.4964, 0.9401, 0.3653], ["O", 0.6442, 0.3473, 0.2598], ["O", 0.5805, 0.0362, 0.1744], ["O", 0.4667, 0.2338, 0.255]]}, "run_times": ["r²SCAN and HSE06 on the channel's crystal in our DFT code (8 atoms): 8 s on 16 vCPUs (Intel Xeon).", "melt, quench and vibrations of the glass with PET-MAD, 6 runs (131 atoms): 1,774 to 3,692 s each on 4 vCPUs (AMD EPYC, Intel Xeon).", "r²SCAN relaxation of the glass in our DFT code, 6 runs (131 atoms): 337 to 833 s each on 16 vCPUs (AMD EPYC, Intel Xeon).", "levels of the glass in our DFT code, once with HSE06 and twice with dielectric-dependent PBE0, 6 runs (131 atoms): 321 to 393 s each on 16 vCPUs (AMD EPYC, Intel Xeon).", "melt and quench of the insulator on the channel with PET-MAD, 10 runs (301 atoms): 750 to 4,580 s each on 16 vCPUs (AMD EPYC, Intel Xeon).", "r²SCAN relaxation of the stack in our DFT code, 10 runs (397 atoms): 184 to 503 s each on 16 vCPUs (AMD EPYC, Intel Xeon)."]}